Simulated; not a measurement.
{"formula": "C14H16CdN2O6S", "space_group": "C2/c", "property": "spin–orbit splittings at the band edges", "method": {"name": "r²SCAN with spin–orbit coupling", "program": "dft", "known_error": "In our tests on 11 semiconductors with no atom heavier than tellurium, r²SCAN's split-off energies were typically 5% under the measured ones (in Carrier and Wei, arXiv:cond-mat/0403409), while its gaps are usually too narrow, and its spin splittings have had only one test against measurement (Sakano et al., arXiv:1205.3005)."}, "notes": ["The bands, and so the gap, were made self-consistent with spin–orbit coupling, with no atom moved.", "The crystal has an inversion, which with time reversal keeps every level twofold, so no band's spins are split.", "The remaining notes are on the crystal's structure and ground state.", "The gap in r²SCAN+rVV10 is typically 20 to 30% too narrow, by our tests."], "structure": {"cell": {"a": 15.131, "b": 14.7, "c": 6.91, "beta": 111.23}, "sites": [["N", "8f", 0.0925, 0.1652, 0.2535], ["H", "8f", 0.0802, 0.1466, 0.7463], ["H", "8f", 0.0991, 0.4178, 0.1344], ["H", "8f", 0.0893, 0.4708, 0.3219], ["H", "8f", 0.1919, 0.2844, 0.0842], ["H", "8f", 0.1992, 0.2555, 0.7309], ["H", "8f", 0.2161, 0.3027, 0.3485], ["H", "8f", 0.2002, 0.4126, 0.7534], ["H", "8f", 0.2221, 0.0613, 0.7514], ["Cd", "4e", 0, 0.2931, 0.25], ["C", "8f", 0.0447, 0.0828, 0.7491], ["C", "8f", 0.0479, 0.0851, 0.2512], ["C", "8f", 0.0926, 0.0006, 0.25], ["C", "8f", 0.1798, 0.1653, 0.2484], ["C", "8f", 0.1855, 0.0023, 0.2511], ["C", "8f", 0.2255, 0.2541, 0.2385], ["C", "8f", 0.2288, 0.0839, 0.2493], ["O", "8f", 0.0326, 0.3007, 0.6133], ["O", "8f", 0.0794, 0.4173, 0.8802], ["O", "8f", 0.1046, 0.4105, 0.2805], ["S", "4e", 0, 0.6418, 0.25]], "relaxed_in": "r²SCAN+rVV10", "starting_structure": "a measured one from the Crystallography Open Database"}, "values": {"r²SCAN_gap_without_the_coupling_eV": 2.85, "r²SCAN_gap_with_the_coupling_eV": 2.85, "valence_top_at": "Γ", "conduction_bottom_at": "Γ", "valence_spin_splitting_meV": 0, "valence_spin_splitting_coefficient_α_eV_Å": 0, "conduction_spin_splitting_meV": 0, "conduction_spin_splitting_coefficient_α_eV_Å": 0}, "ground_state": {"method": "r²SCAN+rVV10", "program": "dft", "energy_above_hull_meV_per_atom": 149, "magnetic_order": "none"}, "notes_on_the_results": {"notes": ["Without the coupling, neither edge is a threefold level that lies clear of the other bands, so no split-off energy is given."]}, "run_times": {"this_property": ["r²SCAN single point, 2 runs (80 atoms): 10 s (18 k-points) and 18 s (75 k-points) on 16 vCPUs (AMD EPYC).", "r²SCAN single point with band energies, 2 runs (80 atoms, 18 k-points): 15 s (bands at 15 k-points) and 25 s (bands at 39 k-points) on 16 vCPUs (AMD EPYC).", "r²SCAN+SOC single point with band energies (80 atoms, 18 k-points, with a search for the band edges over many further k-points): 43 s on 16 vCPUs (AMD EPYC).", "Together these used 30 vCPU-minutes."]}}